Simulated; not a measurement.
{"formula": "La2MgIr3Si4", "space_group": "P-4m2", "property": "orbital make-up of the electronic states", "method": {"name": "r²SCAN, with Löwdin's projections of the states", "program": "our DFT code", "known_error": "In our tests on 61 crystals, our DFT code and VASP agreed within 0.05 eV on a centre and 1 point on a share nine times in ten, but another choice of orbitals often changes a share by 10 to 60% of itself, and typically moves a centre by 0.1 eV, or by 0.3 for an early metal's d and 0.7 for a metal's p."}, "notes": ["Our DFT code projects the states on free atoms' orbitals, made orthogonal by Löwdin's method, and our own script averages over energy, so counts and shares are approximate.", "A shell's centre is the mean energy of the middle 80% of its filled states, over all its element's atoms, and its marks are the means around their 10% and 90% points. Its count includes its share of the bonds, so a formally empty shell has one too.", "Energies are from the Fermi level, and states are counted down to −12 eV, or −17 for La 5d and Si 3p. A shell may have gaps between its marks, so its centre is a mean and needn't be a level. Weight in a distant band can pull a mark far out, and the centre too.", "Densities of states are of both spins, and are converged to about 5%, except beside narrow peaks and in dips. Those at the Fermi level are averaged over about 0.1 eV, so beside a steep edge they take in its tail.", "The rest of the states lies in shells that aren't named, such as most elements' outer s, or in no orbital, as between the atoms. Most metals' empty p shells aren't projected on, so their neighbours' counts and shares take in part of that weight.", "The d shell of La is wide enough to take in part of the neighbours' states, so its weight in the filled states and at the Fermi level can be too high.", "The f shell of La is empty in the free atom, so its count is mixed in from other states, and its weight in the filled states and at the Fermi level depends much on the projection.", "These states are calculated without spin–orbit coupling, which would split Ir 5d."], "structure": {"cell": {"a": 4.248, "c": 10.194}, "sites": [["La", "2g", 0, 0.5, 0.2606], ["Mg", "1a", 0, 0, 0], ["Ir", "1b", 0.5, 0.5, 0], ["Ir", "2g", 0, 0.5, 0.6184], ["Si", "1c", 0.5, 0.5, 0.5], ["Si", "1d", 0, 0, 0.5], ["Si", "2g", 0, 0.5, 0.8557]], "relaxed_in": "r²SCAN", "starting_structure": "a calculated one from the Alexandria database"}, "values": {"filled_shells": {"La 5d": {"electrons_per_atom": 2.3, "centre_eV": -2.75, "lower_mark_eV": -7.9, "upper_mark_eV": -0.3}, "La 4f": {"electrons_per_atom": 0.2, "centre_eV": -2.0, "lower_mark_eV": -5.4, "upper_mark_eV": -0.2}, "Ir 5d": {"electrons_per_atom": 8.1, "centre_eV": -2.97, "lower_mark_eV": -5.3, "upper_mark_eV": -1.1}, "Si 3p": {"electrons_per_atom": 2.9, "centre_eV": -3.44, "lower_mark_eV": -6.8, "upper_mark_eV": -0.6}}, "states_at_the_fermi_level_per_eV_per_atom": 0.54, "mean_states_per_eV_per_atom_in_ranges_from_the_fermi_level": {"−1.5 to 0 eV": 0.64, "−0.3 to 0 eV": 0.59, "0 to 0.3 eV": 0.52, "0 to 1.5 eV": 0.37}, "shares_at_the_fermi_level_percent": {"Ir 5d": 34, "Si 3p": 31, "La 5d": 23, "La 4f": 3, "the rest": 10}, "states_at_the_fermi_level_per_eV_per_atom_of_its_element": {"La 5d": 0.61, "La 4f": 0.085, "Ir 5d": 0.61, "Si 3p": 0.42}}, "ground_state": {"method": "r²SCAN", "program": "our DFT code", "energy_above_hull_meV_per_atom": 73, "magnetic_order": "none"}, "notes_on_the_results": {"notes": ["Within 1.5 eV of the Fermi level the density of states, per eV and atom and averaged over about 0.1 eV, is highest (0.75) at −0.55 eV. Within 1.5 eV of the Fermi level it is lowest (0.25) at +1.25 eV."]}, "run_times": {"this_property": ["Our DFT code, r²SCAN single point with density of states (10 atoms, 324 k-points, 1,792-point k-mesh for the density of states): 28 s on 16 vCPUs (AMD EPYC)."]}}